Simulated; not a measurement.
{"formula": "C14H16N2S", "space_group": "P-1", "property": "relaxed structure and formation energy", "method": {"name": "r²SCAN+rVV10", "program": "dft", "known_error": "On molecular and organic crystals with hydrogen in our tests, none with a Hubbard U, it put 14 formation energies 0.1 eV per atom below their measured enthalpies, and made volumes 5% too small, on average. Its competing phases and elements may have used any of our builds. Put on one zero, their energies agreed within 0.13 meV per atom in nine of ten, but about one magnetic run in fifty ended in another state."}, "notes": ["The hull is built from a list of measured and predicted phases of these elements, in the same method. Most of those were relaxed by a learned potential and then loosely by DFT, which in a few left the potential's cell as it was.", "The formation energy leaves out zero-point energy, which matters with so much hydrogen, and in our tests those of compounds rich in N–H bonds lay 0.06 to 0.19 eV per atom below their measured enthalpies.", "The cohesive energy is relative to free atoms, and not to free molecules.", "An organic compound can lie far above the hull and still keep, since its bonds change only over high barriers.", "The groups are judged by their atoms' distances, and leave out bonds to metals.", "A label such as C1 counts that element's sites, in the structure's order.", "The formation energy is relative to graphite, H₂ molecules, N₂ molecules and orthorhombic S₈.", "Our list of phases has no other structure of this formula, so none was compared.", "In a crystal of molecules, the gap in r²SCAN+rVV10 was typically 35 to 45% narrower than by G₀W₀ in our tests."], "values": {"formation_energy_eV_per_atom": -0.034, "energy_above_hull_meV_per_atom": 170, "cohesive_energy_eV_per_atom": 4.82, "band_gap_eV": 3.22, "gap_is_direct": false, "least_direct_gap_eV": 3.32, "density_g_per_cm3": 1.34, "volume_Å3_per_atom": 9.15, "magnetic_order": "none", "covalent_groups_of_non_metals_per_formula_unit": {"C14H16N2S": 1}, "dimensions_of_bonding": 0, "is_polar": false, "nearest_neighbours_Å": {"H–N": 1.01, "C–H": 1.08, "C–N": 1.31, "C–C": 1.36, "C–S": 1.73}, "neighbours": {"C1, C4, C7, C10 and C12": "1 H at 1.08 to 1.09 Å and 2 C at 1.39 to 1.40 Å (C–C–C 119 to 121°)", "C2 and C11": "2 H at 1.09 Å (109° apart) and 2 C at 1.55 to 1.56 Å (C–C–C 90°)", "C3": "3 H at 1.09 Å and 1 C at 1.53 Å", "C5": "4 C at 1.50 to 1.56 Å", "C6": "3 C (2 at 1.40 and 1 at 1.50 Å)", "C8": "1 H at 1.09 Å and 3 C (1 at 1.49, 1 at 1.55 and 1 at 1.56 Å)", "C9": "2 C at 1.36 and 1.49 Å and 1 N at 1.38 Å", "C13": "1 H at 1.08 Å, 1 C at 1.36 Å and 1 S at 1.73 Å (C–C–S 110°)", "C14": "2 N at 1.31 and 1.34 Å (125° apart) and 1 S at 1.75 Å", "H1, H2, H3, H4, H5, H6, H7, H8, H9, H11, H13, H14, H15 and H16": "1 C at 1.08 to 1.09 Å", "H10": "1 N at 1.01 Å", "H12": "1 N at 1.03 Å, facing 1 N at 1.91 Å (N–H···N 176°)", "N1": "2 H at 1.01 and 1.03 Å (119° apart) and 1 C at 1.34 Å", "N2": "2 C at 1.31 and 1.38 Å (111° apart)", "S": "2 C at 1.73 and 1.75 Å (89° apart)"}, "lowest_mixture_of_other_formulas": [{"formula": "C", "share_of_atoms": 0.364}, {"formula": "(NH4)2S", "space_group": "Fm-3m", "share_of_atoms": 0.333, "formation_energy_eV_per_atom": -0.377, "structure_is_from": "OQMD"}, {"formula": "CH4", "space_group": "I-43m", "share_of_atoms": 0.303, "formation_energy_eV_per_atom": -0.258, "structure_is_from": "the Materials Project"}], "energy_above_that_mixture_meV_per_atom": 170}, "structure": {"cell": {"a": 5.672, "b": 10.254, "c": 11.731, "alpha": 64.99, "beta": 78.19, "gamma": 88.48}, "sites": [["C", "2i", 0.0185, 0.3933, 0.363], ["C", "2i", 0.0018, 0.826, 0.8845], ["C", "2i", 0.0161, 0.0367, 0.6626], ["C", "2i", 0.0422, 0.2991, 0.3045], ["C", "2i", 0.1253, 0.897, 0.7387], ["C", "2i", 0.1477, 0.7996, 0.6711], ["C", "2i", 0.1957, 0.6102, 0.5524], ["C", "2i", 0.2102, 0.8927, 0.9146], ["C", "2i", 0.3274, 0.7983, 0.0206], ["C", "2i", 0.3606, 0.8028, 0.5853], ["C", "2i", 0.3572, 0.9282, 0.7764], ["C", "2i", 0.3851, 0.7091, 0.5265], ["C", "2i", 0.3831, 0.8332, 0.1121], ["C", "2i", 0.4693, 0.3931, 0.8867], ["H", "2i", 0.0006, 0.7084, 0.9262], ["H", "2i", 0.003, 0.1091, 0.7102], ["H", "2i", 0.1268, 0.0933, 0.5656], ["H", "2i", 0.1798, 0.1436, 0.0885], ["H", "2i", 0.164, 0.9847, 0.3474], ["H", "2i", 0.1666, 0.471, 0.3405], ["H", "2i", 0.2083, 0.3057, 0.2364], ["H", "2i", 0.161, 0.9907, 0.9264], ["H", "2i", 0.2162, 0.5359, 0.5078], ["H", "2i", 0.2589, 0.5534, 0.7993], ["H", "2i", 0.3471, 0.93, 0.1255], ["H", "2i", 0.3737, 0.5708, 0.9204], ["H", "2i", 0.4443, 0.0367, 0.7206], ["H", "2i", 0.5116, 0.8767, 0.5673], ["H", "2i", 0.4906, 0.849, 0.7783], ["H", "2i", 0.4462, 0.2884, 0.5381], ["N", "2i", 0.3678, 0.5188, 0.8626], ["N", "2i", 0.408, 0.6691, 0.0229], ["S", "2i", 0.4507, 0.2976, 0.7947]], "relaxed_in": "r²SCAN+rVV10", "before_relaxation": {"source": "a measured one from the Crystallography Open Database", "space_group": "P-1", "cell": {"a": 5.927, "b": 10.469, "c": 11.954, "alpha": 65.3, "beta": 77.64, "gamma": 87.88}, "sites": [["C", "2i", 0.009, 0.39, 0.3611], ["C", "2i", 0.0214, 0.8212, 0.8845], ["C", "2i", 0.0245, 0.0263, 0.6685], ["C", "2i", 0.0278, 0.3009, 0.3016], ["C", "2i", 0.1341, 0.8894, 0.7407], ["C", "2i", 0.1526, 0.7944, 0.6738], ["C", "2i", 0.1915, 0.6133, 0.5537], ["C", "2i", 0.2207, 0.8887, 0.9106], ["C", "2i", 0.3341, 0.7988, 0.0152], ["C", "2i", 0.352, 0.7975, 0.5866], ["C", "2i", 0.3578, 0.92, 0.7751], ["C", "2i", 0.3709, 0.7082, 0.5269], ["C", "2i", 0.3776, 0.8317, 0.1062], ["C", "2i", 0.4756, 0.3884, 0.8904], ["H", "2i", 0.0152, 0.7191, 0.9219], ["H", "2i", 0.0168, 0.0867, 0.7113], ["H", "2i", 0.117, 0.0732, 0.5845], ["H", "2i", 0.1289, 0.1446, 0.0944], ["H", "2i", 0.1288, 0.9954, 0.3355], ["H", "2i", 0.1322, 0.4528, 0.3438], ["H", "2i", 0.1637, 0.3048, 0.2441], ["H", "2i", 0.1749, 0.9762, 0.918], ["H", "2i", 0.2049, 0.5519, 0.5149], ["H", "2i", 0.3078, 0.5459, 0.8029], ["H", "2i", 0.3317, 0.9127, 0.1165], ["H", "2i", 0.381, 0.5563, 0.9107], ["H", "2i", 0.4204, 0.0166, 0.7273], ["H", "2i", 0.4751, 0.8608, 0.568], ["H", "2i", 0.4765, 0.8545, 0.772], ["H", "2i", 0.4946, 0.2877, 0.5316], ["N", "2i", 0.3763, 0.5116, 0.865], ["N", "2i", 0.417, 0.6718, 0.0177], ["S", "2i", 0.4703, 0.2961, 0.7988]]}}, "measured": ["Measured at an unlisted temperature: a = 5.927 Å, b = 10.469 Å, c = 11.954 Å, α = 65.30°, β = 77.64° and γ = 87.88° (Aksoy et al., Analytical Sciences: X-ray Structure Analysis Online, 2003; COD 1100679). The relaxed volume is 8.1% smaller. In the measured cell, the relaxed fractional coordinates put every atom but H within 0.14 Å of its measured place, and every H within 0.31 Å. A measured place of H is often rough, above all where it was found with X-rays, which hardly see H and put it too near the atom that it is bonded to."], "notes_on_the_results": {"notes": ["DFT reaches this structure both by itself and after a learned potential has taken the relaxation's first steps. No distortion of lower symmetry was looked for, except any that an order of spins or orbitals brings, so the crystal may be unstable against one.", "Its volume ends 8% smaller than in the measured structure from which it began. The calculation leaves out thermal and zero-point expansion.", "The strongest bonds, judged by their lengths, form separate C₁₄H₁₆N₂S groups, and the shortest contact between those is H–N at 1.91 Å. Between atoms other than H it is N–N at 2.93 Å.", "No moments survive from a start with parallel spins.", "The band gap is indirect, from the zone-boundary point k = (0.5, 0, 0) to a point near k = (0.05, −0.08, 0). The least direct gap lies at a point near k = (0.05, 0, 0). Here k is in the reciprocal axes of the conventional cell."]}, "run_times": {"relaxation_and_ground_state": ["The learned potential PET-MAD, first guess at the structure, which DFT may not use (66 atoms): 27 s on 4 vCPUs (Intel Xeon).", "r²SCAN+rVV10 single point, 2 runs (66 atoms, 16 k-points, spin-polarised): 13 s each on 16 vCPUs (AMD EPYC).", "r²SCAN+rVV10 relaxation, 4 runs (66 atoms): from 14 s (12 k-points, 6 steps) to 38 s (16 k-points, 14 steps) on 16 vCPUs (AMD EPYC), summing to 1.7 min.", "r²SCAN+rVV10 single point with band energies, 3 runs (66 atoms, 16 k-points): from 10 s (bands at 30 k-points) to 26 s (bands at 81 k-points) on 16 vCPUs (AMD EPYC), summing to 53 s.", "Together these used 50 vCPU-minutes."]}}